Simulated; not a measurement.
{"formula": "Ta3Co3C", "space_group": "Fd-3m", "property": "Raman spectrum", "method": {"name": "harmonic modes at Γ, from force constants by displacements in r²SCAN", "program": "The DFT code, with our own scripts for the modes and their symmetries", "known_error": "In our tests on 8 metals, half of 23 measured Raman lines were met within 2.1%, but three were 13 to 15% off; none of those crystals had an imaginary mode at Γ."}, "notes": ["The lines' areas aren't calculated.", "Scattering by magnons is left out.", "The k-points can move a metal's low modes far: in our tests a denser mesh raised one by half in one metal, and made a large imaginary one real in another.", "The values leave out spin–orbit coupling.", "The remaining notes are on the crystal's structure and ground state.", "r²SCAN puts the magnetic metals Cr, Fe and Co too low in energy beside many of their compounds, so one that has been made can seem unstable, most of all where that element is among its competing phases.", "r²SCAN can give a metal moments that are too large, or that the real one lacks, and can choose the wrong order."], "caution": "Some of these results are doubtful; see the notes after them.", "structure": {"origin_choice": 2, "cell": {"a": 11.317}, "sites": [["Ta", "48f", 0.4317, 0.125, 0.125], ["Co", "16c", 0, 0, 0], ["Co", "32e", 0.2025, 0.2025, 0.2025], ["C", "16d", 0.5, 0.5, 0.5]], "relaxed_in": "r²SCAN", "starting_structure": "a calculated one from the Materials Project"}, "values": {"lines_allowed_by_symmetry": 9, "strongest_line_cm-1": null, "strongest_line_percent_of_area": null, "strongest_line_efficiency_1e-9_per_cm_per_sr": null, "total_efficiency_1e-9_per_cm_per_sr": null, "lines": [{"frequency_cm-1": 88, "symmetry": "Eg", "kinetic_energy_and_motion": "Ta 99%"}, {"frequency_cm-1": 93, "symmetry": "T2g", "kinetic_energy_and_motion": "Ta 97%"}, {"frequency_cm-1": 120, "symmetry": "T2g", "kinetic_energy_and_motion": "Ta 88%"}, {"frequency_cm-1": 129, "symmetry": "A1g", "kinetic_energy_and_motion": "Ta 100%"}, {"frequency_cm-1": 170, "symmetry": "T2g", "kinetic_energy_and_motion": "Co 86%"}, {"frequency_cm-1": 217, "symmetry": "T2g", "kinetic_energy_and_motion": "Ta 61%, Co 39%"}, {"frequency_cm-1": 221, "symmetry": "T2g", "kinetic_energy_and_motion": "Co 60%, Ta 40%"}, {"frequency_cm-1": 222, "symmetry": "Eg", "kinetic_energy_and_motion": "Co 99%"}, {"frequency_cm-1": 245, "symmetry": "A1g", "kinetic_energy_and_motion": "Co 100%"}], "optical_modes_by_where_symmetry_allows_them": {"Raman": "2A1g + 2Eg + 5T2g", "infrared": "8T1u", "neither Raman nor infrared": "4A2u + 4Eu + 3T1g + 5T2u"}}, "ground_state": {"method": "r²SCAN", "program": "dft", "energy_above_hull_meV_per_atom": 57, "magnetic_order": "ferromagnetic"}, "notes_on_the_results": {"notes": ["In r²SCAN the crystal has no gap, so any laser would be in resonance.", "An imaginary frequency means that in r²SCAN the crystal would distort along that vibration. Moving the atoms along the vibration at 104i cm⁻¹ would lower the space group to I-4m2 or I4_122, or further, depending on how its components are combined.", "An imaginary mode, Eu at 104i cm⁻¹, isn't Raman-active, and so isn't among the lines.", "Its harmonic spectrum, by frozen waves, has a mode of 90i cm⁻¹ at Γ, so the crystal may distort at 0 K, and all of this is for the undistorted structure. r²SCAN can invent an imaginary mode in a magnetic metal: in our test it gave a stable ferromagnet (hcp Co) a large one, in two programs."]}, "run_times": {"this_property": ["r²SCAN finite-difference Γ-point phonons with their ground state (28 atoms, 6×6×6 k-mesh, spin-polarised): 26 min on 16 vCPUs (AMD EPYC)."]}}